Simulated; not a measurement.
{"formula": "SrAu2SnSe4", "space_group": "I222", "property": "effective masses", "method": {"name": "r²SCAN+rVV10 without spin–orbit coupling or phonons, as the bare bands' conductivity masses, averaged over each edge's carriers at 300 K", "program": "The DFT code and BoltzTraP2 26.3.1", "known_error": "In our tests against HSE06 with spin–orbit coupling, r²SCAN's mean masses were 8% off for the electrons of 12 semiconductors and 13% off for the holes of nine, which were mostly too light."}, "notes": ["A carrier's mass is the harmonic mean over directions.", "The distance to the next band is the least at one k-point, among the states within 0.1 eV of the edge.", "Spin–orbit coupling on its heavy atoms can change the masses markedly.", "Coordinates of k are in the reciprocal axes of the conventional cell."], "caution": "The crystal's structure or ground state is in some doubt; see the notes after the results.", "values": {"electron_mass_mₑ": 0.42, "electron_masses_by_direction_mₑ": {"along a": 0.29, "along b": 0.46, "along c": 0.64}, "electron_density_of_states_mass_mₑ": 0.43, "effective_density_of_conduction_states_at_300_K_per_cm3": 7e+18, "conduction_bottom_at": "Γ", "distance_to_the_next_conduction_band_eV": 1.18, "hole_mass_mₑ": 0.58, "hole_masses_by_direction_mₑ": {"along c": 0.34, "along b": 0.57, "along a": 2.1}, "hole_density_of_states_mass_mₑ": 0.78, "effective_density_of_valence_states_at_300_K_per_cm3": 1.7e+19, "valence_top_at": "zone-boundary point k = (0, 0, 1)", "distance_to_the_next_valence_band_eV": 1.0}, "structure": {"cell": {"a": 6.806, "b": 7.849, "c": 8.288}, "sites": [["Sr", "2a", 0, 0, 0], ["Au", "4h", 0.5, 0.3105, 0], ["Sn", "2d", 0, 0.5, 0], ["Se", "8k", 0.2136, 0.3077, 0.1776]], "relaxed_in": "r²SCAN+rVV10", "starting_structure": "a calculated one, made by putting other elements into a structure from the Materials Project or the Crystallography Open Database and relaxing it with the learned potential PET-OMat"}, "ground_state": {"method": "r²SCAN+rVV10", "program": "dft", "energy_above_hull_meV_per_atom": 54, "magnetic_order": "none"}, "notes_on_the_results": {"notes": ["The remaining notes are on the crystal's structure and ground state.", "At its size, the gap in r²SCAN+rVV10 is typically 20 to 40% too narrow, by our tests, and can be under half the real one."]}, "run_times": {"this_property": ["r²SCAN+rVV10 single point with band energies (8 atoms, 108 k-points, bands at 51 k-points): 30 s on 4 vCPUs (AMD EPYC).", "r²SCAN+rVV10 single point with band energies, 5 runs (8 atoms, 108 k-points): from 19 s (bands at 320 k-points) to 23 s (bands at 252 k-points) on 16 vCPUs (AMD EPYC), summing to 1.8 min.", "BoltzTraP2, band interpolation and Boltzmann transport (8 atoms, 2 bands, 738 irreducible k-points): 30 s on 4 vCPUs (AMD EPYC).", "Together these used 33 vCPU-minutes."]}}